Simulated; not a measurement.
{"formula": "CaAu3Zn2", "space_group": "Cmcm", "property": "orbital make-up of the electronic states", "method": {"name": "r²SCAN, with Löwdin's projections of the states", "program": "our DFT code", "known_error": "In our tests on 61 crystals, our DFT code and VASP agreed within 0.05 eV on a centre and 1 point on a share nine times in ten, but another choice of orbitals often changes a share by 10 to 60% of itself, and typically moves a centre by 0.1 eV, or by 0.3 for an early metal's d and 0.7 for a metal's p."}, "notes": ["Our DFT code projects the states on free atoms' orbitals, made orthogonal by Löwdin's method, and our own script averages over energy, so counts and shares are approximate.", "A shell's centre is the mean energy of the middle 80% of its filled states, over all its element's atoms, and its marks are the means around their 10% and 90% points. Its count includes its share of the bonds, so a formally empty shell has one too.", "In our tests against measurement (in arXiv:1505.05245 and arXiv:2007.11150), r²SCAN put the d states of Zn and Cd 1.6 to 3.2 eV too high.", "Energies are from the Fermi level, and states are counted down to −12 eV, or −17 for Zn 3d. A shell may have gaps between its marks, so its centre is a mean and needn't be a level. Weight in a distant band can pull a mark far out, and the centre too.", "Densities of states are of both spins, and are converged to about 5%, except beside narrow peaks and in dips. Those at the Fermi level are averaged over about 0.1 eV, so beside a steep edge they take in its tail.", "The empty d shell of Ca is projected on for the shares, and not for the counts.", "The d shell of Ca is wide enough to take in part of the neighbours' states, so its weight at the Fermi level can be too high.", "These states are calculated without spin–orbit coupling, which would split Au 5d."], "caution": "Some of these results are doubtful; see the notes after them.", "structure": {"cell": {"a": 10.244, "b": 8.955, "c": 5.25}, "sites": [["Ca", "4c", 0, 0.2043, 0.25], ["Au", "4c", 0, 0.5581, 0.25], ["Au", "8g", 0.1871, 0.778, 0.25], ["Zn", "8e", 0.2765, 0, 0]], "relaxed_in": "r²SCAN", "starting_structure": "a calculated one from the Alexandria database"}, "values": {"filled_shells": {"Au 5d": {"electrons_per_atom": 9.8, "centre_eV": -4.82, "lower_mark_eV": -6.5, "upper_mark_eV": -3.4}, "Zn 3d": {"electrons_per_atom": 10.0, "centre_eV": -7.63, "lower_mark_eV": -8.1, "upper_mark_eV": -6.6}}, "states_at_the_fermi_level_per_eV_per_atom": 0.31, "mean_states_per_eV_per_atom_in_ranges_from_the_fermi_level": {"−1.5 to 0 eV": 0.28, "−0.3 to 0 eV": 0.28, "0 to 0.3 eV": 0.34, "0 to 1.5 eV": 0.38}, "shares_at_the_fermi_level_percent": {"Ca 3d": 18, "Au 5d": 8, "Zn 3d": 1, "the rest": 73}, "states_at_the_fermi_level_per_eV_per_atom_of_its_element": {"Ca 3d": 0.34, "Au 5d": 0.05, "Zn 3d": 0.007}}, "ground_state": {"method": "r²SCAN", "program": "our DFT code", "energy_above_hull_meV_per_atom": 33, "magnetic_order": "none"}, "repeats": [{"of": "the analysis of the shells", "report": ["Our own script projected VASP's r²SCAN states of our DFT code's structure on free atoms' orbitals, made orthogonal by Löwdin's method, so counts and shares are approximate.", "Filled states per atom, of the shells that this analysis covers, with their centre, and in brackets their mean energies around the 10% and the 90% mark: Au 5d, 9.8 electrons at −4.84 eV (−6.52 to −3.45); Zn 3d, 10.0 electrons at −7.64 eV (−8.09 to −6.60).", "Energies are from the Fermi level, and states are counted down to −12 eV, or −17 for Zn 3d. A shell may have gaps between its marks, and a little weight in a distant band can pull either one far out."]}, {"of": "the analysis of the Fermi level", "report": ["Our own script projected VASP's r²SCAN states of our DFT code's structure on free atoms' orbitals, made orthogonal by Löwdin's method, so counts and shares are approximate.", "States at the Fermi level, per eV and per atom of each element: Ca 3d 0.373, Au 5d 0.053 and Zn 3d 0.007. So the states there are 18% Ca 3d, 8% Au 5d, 1% Zn 3d and 73% in other orbitals. The d shell of Ca is wide enough to take in part of its neighbours' states, so its share can be too high.", "All the states, of both spins, per eV and atom: 0.338 at the Fermi level. Below it they average 0.281 over 0.3 eV and 0.278 over 1.5 eV, and above it 0.343 and 0.378.", "Within 1.5 eV of the Fermi level, and averaged over about 0.1 eV, that density is highest (0.45) at +0.80 eV. It is lowest (0.22) at −0.70 eV."]}], "notes_on_the_results": {"notes": ["Within 1.5 eV of the Fermi level the density of states, per eV and atom and averaged over about 0.1 eV, is highest (0.45) at +0.80 eV. Within 1.5 eV of the Fermi level it is lowest (0.22) at −0.70 eV.", "The rest of the states lies in shells that aren't named, such as most elements' outer s, or in no orbital, as between the atoms. At the Fermi level it is so large that the named shells are a poor description. Most metals' empty p shells aren't projected on, so their neighbours' counts and shares take in part of that weight."]}, "run_times": {"this_property": ["Our DFT code, r²SCAN single point with density of states, 2 runs (12 atoms, 252 k-points, 1,300-point k-mesh for the density of states): 32 to 35 s each on 16 vCPUs (AMD EPYC).", "Of these, the runs added for the analysis of the shells (methods run: r²SCAN) used 9.3 vCPU-minutes.", "Of these, the runs added for the analysis of the Fermi level (methods run: r²SCAN) used 8.5 vCPU-minutes.", "A calculation may also rest on runs that weren't added for it."]}}